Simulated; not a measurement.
{"formula": "LuNiSb", "space_group": "F-43m", "property": "Raman spectrum", "method": {"name": "harmonic modes at Γ, from force constants, Born charges and Raman tensors by perturbation theory in r²SCAN, with Placzek's formula for a powder's areas at 532 nm and 300 K, off resonance", "program": "The DFT code, with our own scripts for the modes, their symmetries and their areas", "known_error": "In our tests on 40 insulators, half of 110 measured Raman lines were met within 1.4%, and nine in ten within 7%; the line of largest area was the one that is measured strongest in 8 of 10 crystals (whose spectra we took from memory), and no efficiency was set against a measured one."}, "notes": ["Strongest means of largest area. Widths aren't calculated, and a narrow line may stand taller.", "Only a few kinds of bond are examined in naming a mode's motion, so it may also stretch others.", "Stability away from Γ wasn't calculated.", "The values leave out spin–orbit coupling."], "caution": "Some of these results are doubtful; see the notes after them.", "structure": {"cell": {"a": 6.225}, "sites": [["Lu", "4a", 0, 0, 0], ["Ni", "4c", 0.25, 0.25, 0.25], ["Sb", "4b", 0.5, 0.5, 0.5]], "relaxed_in": "r²SCAN", "starting_structure": "a measured one from the Crystallography Open Database"}, "values": {"lines_allowed_by_symmetry": 2, "strongest_line_cm-1": 189, "strongest_line_percent_of_area": 88, "strongest_line_efficiency_1e-9_per_cm_per_sr": 11000, "total_efficiency_1e-9_per_cm_per_sr": 12000, "lines": [{"frequency_cm-1": 160, "symmetry": "T2", "area_percent_of_strongest": 14, "kinetic_energy_and_motion": "Sb 55%, Lu 45%"}, {"frequency_cm-1": 189, "symmetry": "T2", "area_percent_of_strongest": 100, "kinetic_energy_and_motion": "Ni 83%; stretches Ni–Sb"}], "optical_modes_by_where_symmetry_allows_them": {"Raman and infrared": "2T2"}, "mean_electronic_permittivity": 16.76}, "ground_state": {"method": "r²SCAN", "program": "dft", "energy_above_hull_meV_per_atom": 0, "magnetic_order": "none"}, "notes_on_the_results": {"notes": ["With a least direct gap of only 1.28 eV in r²SCAN, the Raman strengths are rough, and in our test a gap of 1.2 eV gave ZnO the wrong strongest line. They grow fast as a gap narrows, so any error in the gap shows in them, and a laser of 2.33 eV that is near the real gap, or above it, gives other strengths, by resonance.", "Polar modes are given at their transverse frequencies, with only the Raman area that is scattered within about 15 cm⁻¹ of those. Their longitudinal and oblique waves scatter at other frequencies, up to 203 cm⁻¹, and are left out of the lines, the total and the shares.", "The remaining notes are on the crystal's structure and ground state.", "Without spin–orbit coupling, a narrow gap in r²SCAN of a compound of Sb, Te, Hg or Tl can be too wide as well as too narrow."]}, "run_times": {"this_property": ["r²SCAN DFPT Γ-point phonons, permittivity and Born charges with their ground state (3 atoms, 7×7×7 k-mesh, further k-points of its own for the field's response): 19 s on 4 vCPUs (Intel Xeon 6975P-C).", "r²SCAN DFPT Raman tensors and χ⁽²⁾ with their ground state (3 atoms, 5×5×5 k-mesh, 10×10×10 k-mesh for the density and further k-points of its own for the field's response): 75 s on 16 vCPUs (AMD EPYC).", "Together these used 21 vCPU-minutes."]}}